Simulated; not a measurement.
{"formula": "SmHoBr3", "space_group": "C2/m", "property": "band gap", "method": {"name": "HSE06, without phonons or spin–orbit coupling", "program": "our DFT code", "known_error": "In our tests on six semiconductors with 4f electrons in the core, HSE06's gap was narrower than the measured one, mostly an edge of absorption, by 0.35 eV on average and by up to 0.6."}, "notes": ["HSE06's band edges were sought on its k-mesh, at points where the ground state's bands lie at or near their edges, and where its own levels pointed to a narrower gap. So a place that symmetry doesn't fix is usually taken from those bands, and is only rough.", "Real 4f levels can lie within the gap, and absorb light below it.", "Coordinates of k are in the reciprocal axes of the conventional cell.", "The remaining notes are on the crystal's structure and ground state.", "Sm and Ho are calculated as trivalent, with their 4f electrons held in the core, so those moments and levels are left out. Their PAW files are pslibrary's, regenerated with an added f projector that was set by agreement with VASP.", "Sm's empty 4f level may really lie below the conduction band, and narrow the gap. Sm is really divalent in salts such as its diiodide, but is held trivalent here. This crystal's salt-forming anions can't take three electrons from each Sm, so it may really hold Sm²⁺, with another gap, volume and energy, or lie above a mixture that does."], "caution": "The crystal's structure or ground state is in some doubt; see the notes after the results.", "values": {"band_gap_eV": 1.1, "gap_type": "indirect", "valence_top_at": "near k = (0, 0.22, 0)", "conduction_bottom_at": "near k = (0, 0.41, 0)", "least_direct_gap_eV": 1.24, "least_direct_gap_at": "near k = (0.06, 0.36, 0)"}, "structure": {"cell": {"a": 16.295, "b": 3.906, "c": 10.781, "beta": 119.27}, "sites": [["Sm", "4i", 0.1358, 0, 0.2877], ["Ho", "4i", 0.4184, 0, 0.0474], ["Br", "4i", 0.0506, 0, 0.7384], ["Br", "4i", 0.2257, 0, 0.1148], ["Br", "4i", 0.344, 0, 0.4865]], "relaxed_in": "r²SCAN+rVV10", "starting_structure": "a calculated one from the Alexandria database"}, "ground_state": {"method": "r²SCAN+rVV10", "program": "our DFT code", "energy_above_hull_meV_per_atom": 0, "band_gap_eV": 0.74, "magnetic_order_without_4f_moments": "none"}, "notes_on_the_results": {"notes": ["The remaining notes are on the crystal's structure and ground state.", "The crystal's strongest bonds, judged by their lengths, formed layers before its relaxation, and now form a three-dimensional network."]}, "run_times": {"this_property": ["Our DFT code, HSE06 single point with band energies (10 atoms, 81 k-points, bands at 9 k-points): 7.9 min on 16 vCPUs (Intel Xeon)."]}}